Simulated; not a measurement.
{"formula": "MnGa2Br6Cl2", "space_group": "C2/m", "property": "altermagnetism and spin splitting", "method": {"name": "r²SCAN+U+rVV10 (U = 1.7 eV on Mn)", "program": "dft", "known_error": "Its classing of a given order agreed with a second analysis for all 137 antiferromagnets in our tests, so it is as sure as the calculated order and structure."}, "notes": ["The remaining notes are on the crystal's structure and ground state.", "In our tests on five chlorides and bromides, the gap in r²SCAN with a U was up to 1.5 eV too narrow.", "r²SCAN+U+rVV10 can choose the wrong magnetic order, or give one to a crystal that really has none."], "structure": {"cell": {"a": 12.182, "b": 8.9, "c": 6.09, "beta": 96.43}, "sites": [["Mn", "2a", 0, 0, 0], ["Ga", "4i", 0.1989, 0, 0.6393], ["Br", "4i", 0.3835, 0, 0.7519], ["Br", "8j", 0.1017, 0.2056, 0.7689], ["Cl", "4i", 0.1781, 0, 0.2723]], "relaxed_in": "r²SCAN+U+rVV10 (U = 1.7 eV on Mn)", "starting_structure": "a calculated one from the Open Quantum Materials Database"}, "values": {"is_altermagnet": false, "largest_spin_moment_within_a_sphere_μB": 4.51}, "ground_state": {"method": "r²SCAN+U+rVV10", "program": "dft", "energy_above_hull_meV_per_atom": 0, "magnetic_order": "antiferromagnetic"}, "notes_on_the_results": {"notes": ["In the calculated order, spins are opposed in all of the Mn–Mn pairs at 6.09 Å and in all at 7.54 Å. The real crystal's pattern can be another.", "It isn't an altermagnet, since a translation takes one spin's atoms to the other's, which makes the two spins' bands the same at every k-point. None of the orders that were searched is one."]}}